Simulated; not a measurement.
{"film": "amorphous In–Ga–Zn oxide (In:Ga:Zn = 3:1:2)", "defect": "an oxygen vacancy", "method": "Plane-wave PAW DFT in VASP 6.6.1, with the potentials In_d, Ga_d_GW, Zn, O and H, at 450 eV, in a periodic amorphous cell of about 72 metal atoms, made self-consistent at the one k-point (¼, ¼, ¼). Each run begins with a rough one in PBEsol, which in a charged cell gives a BRMIX warning, as it starts from neutral atoms. Every run is a single point at a structure that r²SCAN relaxed in our DFT code, in a cell that a learned potential had quenched. A defect's structure is a minimum from a search about one site. It needn't be the lowest there, nor its charge the stable one. The cell has one defect for about 100 O, and a uniform background cancels any charge. Its O are matched to the perfect film's by the least movement, which also names any vacant site, and a distance from the defect is from the nearest of that site and its H. r²SCAN and LAK are meta-GGAs, and HSE06 is a screened hybrid. A shift is a core electron's binding energy, as XPS sees it, less its element's mean in the perfect cell. An initial-state shift has no hole, and is that of the depth of r²SCAN's 1s level, for the metals too. A shift with the hole comes from the cost in total energy of taking an electron from one atom's O 1s, In 3d, Ga 2p or Zn 2p shell and out of the cell, while the valence electrons relax, without spin, and the atoms and the other core electrons are held. That cost less the 1s level's depth is set against its mean over eight O, or two atoms of that metal, drawn at random from the perfect cell, and the difference is added to the initial-state shift. A defect's cell is aligned with the perfect one on the levels of the half of the atoms that lie furthest from the defect. The atoms described are any hydroxyl's O, the nearest metal to any H on metal and, where electrons are trapped, the nearby metal or pair of metals whose spheres gain most s electrons in r²SCAN. Beside an H, those must also match the metals that hold the electrons in our DFT code. If that leaves no O or no metal, the most changed one is added, which is that within 4 Å whose 1s level the defect moves most, up or down. In, Ga and Zn count as bonded to O within 2.65, 2.35 and 2.5 Å, and to H within 2.45, 2.2 and 2.25, and H to O within 1.3.", "film's_making": "The film is modelled by 7 cubic, periodic and stoichiometric cells of 168 atoms, with no surface and no hydrogen of their own. A learned potential cooled each from a melt, at 10 K/ps from 1,900 to 700 K, at no pressure. 1 more of this film's cells was dropped for beginning to crystallise. r²SCAN relaxed the cells to zero pressure, though a cube keeps a shear stress of about 1 GPa, and aged them: it put a vacancy (neutral, and +2) or a proton at each O, or a hydride beside each metal atom, relaxed, undid that and relaxed again, and kept any form that was over 0.04 eV lower with no O–O or metal–metal bond. A wider search can still find lower ones. A sputtered or ALD film isn't made so, and its structure may differ.", "known_errors": "An initial-state shift can have the wrong sign beside a defect: in our first 450 or so defects, r²SCAN's hole added 0.4 to 1.0 eV at a hydroxyl, and took 0.3 to 1.0 eV from a metal with trapped electrons, 0.2 ± 0.1 from a hydride's metal and 0.1 ± 0.2 from an O beside a vacancy. Beside a charged defect that was alone, with no free carriers, the shifts would be roughly 0.2 eV higher for each positive charge and lower for each negative one, which can be 100% of them, and that isn't added. The few drawn atoms leave the zero of the shifts with a hole unsure by about 0.04 eV, or 8% of a shift of 0.5 eV. In five defects' cells, a cutoff of 600 eV or four k-points moved r²SCAN's shifts by at most 0.01 eV, or 2% of their mean size. Between gases, such shifts were within about 5% of those of PySCF with all electrons, though each metal had only two or three gases. No larger cell was tried, and no second code has repeated a film.", "lab_check": "Against hydroxyls' measured O 1s shifts in eight crystalline hydroxides and oxyhydroxides, r²SCAN's were 14% (0.16 eV) off on average, mostly too small, which passes our bar of 25%. LAK's and HSE06's were 12% off. In amorphous InGaZnO₄, ZnGa₂O₄ and ZnAl₂O₄, seven separations of O 1s from a metal's line, less the same in that metal's own oxide, were 92% (0.23 eV) off in r²SCAN, which misses that bar, though the sources themselves scatter by 0.1 to 0.3 eV. The shifts of metal–metal bonds in GaSe and InSe had the right sign and were 33% too small, but are too few for a test. No shift at a vacancy or a hydride was checked.", "series": "XPS shifts: oxygen vacancies in amorphous In–Ga–Zn oxide (In:Ga:Zn = 3:1:2)", "cell": {"name": "cell 3, site 135", "atoms_with_no_defect": "In36 Ga12 Zn24 O96", "side_Å": 13.04, "film's_density_g/cm³": 6.19}, "charge": "+2", "metals_about_the_vacant_site_in_the_perfect_film": "In2Ga", "atoms_within_4_Å_of_the_defect_or_described_below,_by_their_numbers_in_this_cell,_xyz_in_Å": "the vacant site: 0.00 0.00 0.00; O 124: 0.09 1.93 -0.77; In 14: 0.89 1.81 1.12; In 12: -1.54 0.93 -1.58; O 142: -2.42 0.52 0.34; Ga 45: 0.78 -2.45 0.31; O 123: 2.28 -1.40 0.00; O 135: -0.25 -2.81 -1.14; O 102: 0.34 -2.22 2.05; O 106: 1.84 0.38 2.40; O 79: -1.91 -0.93 -2.36; Zn 70: 0.40 -0.79 3.33; Ga 40: -2.07 -2.43 -1.31; Ga 36: 3.15 -0.67 1.47; Zn 65: -2.64 0.59 2.30; O 131: -1.05 0.56 3.45; O 139: 2.40 2.98 0.22; O 136: -0.09 3.32 2.13", "atoms": [{"line": "O 1s of atom 124", "is": "the most changed O within 4 Å", "neighbours_(and_how_many_O_each_metal_has)": "In at 2.06 Å (4 O), In at 2.07 Å (5 O), In at 2.17 Å (5 O)", "from_the_defect_Å": 2.08, "in_the_perfect_film": "In at 2.11 Å (6 O), In at 2.17 Å (6 O), In at 2.19 Å (5 O), Zn at 2.23 Å (5 O)", "moved_from_there_Å": 0.77, "initial-state_shift_in_r²SCAN_eV": 0.28, "of_which_the_change_from_the_perfect_film_eV": 0.78, "shift_with_the_hole_eV": {"r²SCAN": 0.12, "LAK": 0.15, "HSE06": 0.17}}, {"line": "In 3d of atom 14", "is": "the most changed metal within 4 Å", "neighbours": "O at 2.06, 2.06, 2.11 and 2.14 Å; nearest metal Zn at 3.19 Å", "from_the_defect_Å": 2.31, "in_the_perfect_film": "O at 2.07, 2.10, 2.13, 2.19 and 2.32 Å; nearest metal Zn at 3.09 Å", "moved_from_there_Å": 0.25, "initial-state_shift_in_r²SCAN_eV": 0.97, "of_which_the_change_from_the_perfect_film_eV": 0.61, "shift_with_the_hole_eV": {"r²SCAN": 0.84, "LAK": 0.86, "HSE06": 0.98}}], "other_atoms_within_4_Å": {"columns": "the atom (and its neighbours), its distance from the defect in Å, its initial-state shift in r²SCAN, and the change in that from the perfect film, in eV", "rows": ["In 12 (5 O, was 6 O) 2.40 -0.30 0.12", "O 142 (In2Zn, was In3Zn) 2.50 -0.74 -0.03", "Ga 45 (4 O) 2.59 0.39 0.31", "O 123 (InGa2) 2.67 0.50 0.06", "O 135 (Ga3) 3.04 0.79 -0.02", "O 102 (InGaZn) 3.04 0.41 0.18", "O 106 (InGaZn2) 3.04 1.44 0.49", "O 79 (In2Ga) 3.18 -0.45 -0.01", "Zn 70 (4 O) 3.44 0.28 0.02", "Ga 40 (4 O) 3.45 -0.20 -0.14", "Ga 36 (4 O) 3.54 0.29 0.12", "Zn 65 (4 O) 3.55 -0.40 -0.07", "O 131 (GaZn3) 3.64 0.51 -0.03", "O 139 (In3Zn) 3.83 0.43 0.06", "O 136 (InZn3) 3.95 0.38 0.24"]}, "initial-state_shifts_in_r²SCAN_of_the_cell's_95_O": {"mean_change_from_the_perfect_film_of_the_10_within_4_Å_eV": 0.17, "greatest_eV": {"here": 1.44, "at_the_same_sites_in_the_perfect_film": 0.95}, "number_over_+0.8_eV": {"here": 1, "at_the_same_sites_in_the_perfect_film": 2}}, "rough_addition_to_the_shifts_beside_the_defect_if_it_were_alone,_with_no_background_or_free_carriers,_as_a_point_charge_in_the_film's_calculated_static_permittivity_eV": 0.37, "mean_seconds_for_one_hole_on_16_vCPUs,_with_the_last_two_starting_from_r²SCAN's_orbitals": {"the start in PBEsol": 263, "r²SCAN": 460, "LAK": 664, "HSE06": 3149}, "run_times": ["r²SCAN ground state, with core levels and field gradients, in VASP, 2 runs (167 to 168 atoms): 530 to 941 s each on 16 vCPUs (Intel Xeon).", "single points with a core hole in r²SCAN, then LAK, then HSE06, in VASP, 2 runs (167 atoms): 4,251 to 4,824 s each on 16 vCPUs (AMD EPYC).", "LAK ground state, with core levels and field gradients, in VASP (167 atoms): 1,186 s on 16 vCPUs (AMD EPYC).", "HSE06 ground state, with core levels and field gradients, in VASP (167 atoms): 3,399 s on 16 vCPUs (AMD EPYC)."]}